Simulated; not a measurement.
{"title": "The binding of Cu–F pairs in Mo", "host": {"structure": "body-centred cubic", "space_group": "Im-3m (229)", "sites_in_the_supercell": 108, "its_shortest_side_Å": 13.4}, "method": "Plane-wave PAW DFT in VASP 6.6.1, at 0 K and with no zero-point energy, in one periodic supercell of the ideal crystal. The learned potential PET-MAD proposed starts, and r²SCAN relaxed them. PBEsol and RPBE are single points on those structures, scaled to each one's own volume, and might themselves prefer others. All three share r²SCAN's corrections for a denser k-mesh and for elastic images. Relaxations were at a fixed lattice, at 420 eV on a 2×2×2 Γ-centred mesh. The pairs' began shaken, and any symmetry that they nearly ended with was then made exact. The guests' values are from final single points at 500 eV, on a 3×3×3 Γ-centred mesh, with Gaussian smearing of 0.2 eV extrapolated to none. The denser mesh is 5×5×5 Γ-centred, with r²SCAN's density held, so VASP warns of its stress and forces, which aren't used. The potential relaxed 24 placings of the pair, and r²SCAN 4 of those: the nearest few, and the potential's lowest. So a lower form, or a bound one further apart, can have been missed. Sites are compared without the correction for images, with a replaced atom going to the bulk. No run with a guest had spin.", "definitions": "A binding energy is the total energy of the two lone guests' cells, less that of the pair's cell and the perfect one, so it's positive where they attract. It's corrected for each cell's elastic energy with its periodic images, by point dipoles in an anisotropic continuum, from r²SCAN's stresses and stiffness in all three methods. Each guest is on the site that r²SCAN found lowest for it alone, of those listed as tried, and may shift in a pair. Only the lowest place of each sort is given, and another, such as a second kind of void, can lie within 0.03 eV. The host lacks only the atoms that the guests replace. No further vacancy, antisite or third guest takes part, and nothing precipitates, though any of those may lie far lower. Spins are collinear, with no spin–orbit coupling. A relaxation volume is that by which the free crystal would swell, and a moment is that in the atom's own sphere. A guest's neighbours are the host's atoms up to 0.35 Å beyond its nearest. A lone guest's offset of under 0.1 Å from its site may only be left from a shaken start.", "lab_check": "Pairs of two substitutional guests narrowly missed one of our marks against measurements. For five first-neighbour pairs of In in Cu and Ag, measured by perturbed angular correlation (tabulated by Baumvol et al., Phys. Rev. B 22, 5115), r²SCAN's mean error is 0.032 eV, or 29% of their mean binding, where the mark was 30%. But its mean error in their differences is 78% of the mean difference, where the mark was 70%. The sign is right in those five, and in five of six others of In in Ag (measured by Sternik and Królas). The sixth, In–Mn, attracts in the lab, while r²SCAN finds next to no binding. No other host, and no non-metal guest, was checked.", "known_errors": "The cell's size is probably the largest error. Going from 108 to 256 atoms moved r²SCAN's binding energy of the closest pair by 0.004 eV (2%) for Al–Al in Cu and 0.005 (10%) for Cu–Cu in Al, but by 0.08 (48%) for Ti–O in Al, whose greatest fell by 0.06 (60%). So one of under about 0.1 eV may be the cell's, even where the methods agree. Relaxing at the coarser settings can leave 0.02 eV, which is 20% of a weak binding of 0.1 eV. In five cases, denser meshes moved r²SCAN's by up to 0.024 eV (at most 14% of a case's largest), and the other two methods', with the shared correction, by up to 0.04 (at most 42%). In two, a higher cutoff with harder datasets moved them by up to 0.008 eV (5%). Those tests moved a lone guest's relaxation volume by up to 1.3 Å³ (20%). A harder search with the same potential, from another seed, found no lower pair in 6 of 6 cases. All these tests were in Al or Cu, but for one of the self-consistent mesh in Mo. Halving the smearing moves a binding energy by 0.005 eV on average (5% of a weak one), and by up to 0.025. No second code has repeated these values.", "host's_volume_per_atom_Å³": {"r²SCAN": 15.7, "PBEsol": 15.36, "RPBE": 16.04}, "lone_guests_in_r²SCAN": {"Cu": {"site": "in place of Mo", "neighbours_Å": "8 Mo at 2.75", "off_its_site_Å": 0.0, "Bader_charge": -0.39, "relaxation_volume_Å³": -3.0, "principal_elastic_dipoles_eV": [-5.0, -5.0, -5.0]}, "F": {"site": "off-centre in a vacancy of Mo", "other_sites_tried_eV_above_it": {"between the sites": 0.39}, "neighbours_Å": "1 Mo at 2.18, 4 Mo at 2.34", "off_its_site_Å": 1.05, "Bader_charge": -0.79, "relaxation_volume_Å³": -1.5, "principal_elastic_dipoles_eV": [-3.2, -2.1, -2.1]}}, "pairs": [{"distance_Å": 2.38, "binding_energy_eV": {"r²SCAN": 0.387, "PBEsol": 0.381, "RPBE": 0.359}, "of_which_the_corrections_eV": {"for_images": 0.003, "to_the_densest_mesh": 0.014}, "r²SCAN": {"their_sites'_distance_Å": 3.15, "shared_neighbours": 0, "change_in_relaxation_volume_Å³": -0.1, "host's_largest_move_Å": 0.05, "Cu": {"neighbours_Å": "4 Mo at 2.61, 1 Mo at 2.83", "off_its_site_Å": 0.3, "Bader_charge": -0.35}, "F": {"neighbours_Å": "4 Mo at 2.29", "off_its_site_Å": 1.07, "Bader_charge": -0.8}}}, {"distance_Å": 2.58, "binding_energy_eV": {"r²SCAN": 0.556, "PBEsol": 0.533, "RPBE": 0.507}, "of_which_the_corrections_eV": {"for_images": 0.002, "to_the_densest_mesh": -0.023}, "r²SCAN": {"their_sites'_distance_Å": 2.73, "shared_neighbours": 1, "change_in_relaxation_volume_Å³": 0.2, "host's_largest_move_Å": 0.08, "Cu": {"neighbours_Å": "1 Mo at 2.61, 1 Mo at 2.62, 2 Mo at 2.73, 2 Mo at 2.78, 1 Mo at 2.92", "off_its_site_Å": 0.2, "Bader_charge": -0.35}, "F": {"neighbours_Å": "1 Mo at 2.17, 1 Mo at 2.23, 2 Mo at 2.29", "off_its_site_Å": 1.07, "Bader_charge": -0.78}}}, {"distance_Å": 3.29, "binding_energy_eV": {"r²SCAN": 0.213, "PBEsol": 0.197, "RPBE": 0.188}, "of_which_the_corrections_eV": {"for_images": 0.003, "to_the_densest_mesh": -0.028}, "r²SCAN": {"their_sites'_distance_Å": 2.73, "shared_neighbours": 1, "change_in_relaxation_volume_Å³": 0.0, "host's_largest_move_Å": 0.1, "Cu": {"neighbours_Å": "1 Mo at 2.70, 2 Mo at 2.72, 1 Mo at 2.76, 2 Mo at 2.77, 1 Mo at 2.86, 1 Mo at 2.99, 2 Mo at 3.03", "off_its_site_Å": 0.13, "Bader_charge": -0.38}, "F": {"neighbours_Å": "1 Mo at 2.19, 1 Mo at 2.29, 2 Mo at 2.34, 1 Mo at 2.37", "off_its_site_Å": 1.04, "Bader_charge": -0.8}}}, {"distance_Å": 3.72, "binding_energy_eV": {"r²SCAN": 0.087, "PBEsol": 0.082, "RPBE": 0.069}, "of_which_the_corrections_eV": {"for_images": 0.002, "to_the_densest_mesh": 0.002}, "r²SCAN": {"their_sites'_distance_Å": 4.46, "shared_neighbours": 3, "change_in_relaxation_volume_Å³": 0.1, "host's_largest_move_Å": 0.1, "Cu": {"neighbours_Å": "2 Mo at 2.74, 2 Mo at 2.75, 4 Mo at 2.76, 1 Mo at 3.09", "off_its_site_Å": 0.02, "Bader_charge": -0.38}, "F": {"neighbours_Å": "1 Mo at 2.19, 2 Mo at 2.29, 2 Mo at 2.37", "off_its_site_Å": 1.06, "Bader_charge": -0.79}}}], "greatest_binding_energy_of_these_eV": {"r²SCAN": 0.556, "PBEsol": 0.533, "RPBE": 0.507}, "the_methods'_agreement": {"the_closest_form": "attracts in r²SCAN, PBEsol and RPBE", "each_method's_lowest_form": "attracts in r²SCAN, PBEsol and RPBE", "methods_that_prefer_another_form_than_r²SCAN's_by_over_0.02_eV": "none"}, "pairing_constant": {"about": "The number of pairs over the product of the lone guests' numbers, all three counted per host atom, in a dilute solution at equilibrium. It's summed over the listed forms that bind, each by its number of orientations, and has no vibrational or magnetic entropy, so it's good only to an order of magnitude at best. It's less sure where a lone guest rattles on its site, as F does in Cu, whose 24 orientations could as well count as one. The guests may not move fast enough to reach it.", "log10_at_100_°C": {"r²SCAN": 8.1, "PBEsol": 7.8, "RPBE": 7.5}, "log10_at_400_°C": {"r²SCAN": 4.8, "PBEsol": 4.6, "RPBE": 4.4}}, "atoms_near_r²SCAN's_lowest_pair_Å": "Cu 0.00 0.00 0.00; F -1.78 1.78 -0.54; Mo -1.72 1.72 1.62; Mo -3.32 3.32 -0.09; Mo -0.11 3.28 -0.07; Mo -3.28 0.11 -0.07; Mo 1.47 -1.47 1.57; Mo 1.45 -1.45 -1.64; Mo 1.44 1.73 1.53; Mo -1.73 -1.44 1.53; Mo 1.45 1.73 -1.63; Mo -1.73 -1.45 -1.63; Mo 2.98 0.13 -0.04; Mo -0.13 -2.98 -0.04; Mo -0.14 0.14 3.07; Mo -0.15 0.15 -3.13; Mo -1.72 4.89 -1.64; Mo -4.89 1.72 -1.64", "doubts": ["Some of these results are doubtful; see the notes after them."], "notes_on_the_results": {"doubts": ["Alone, F is in effect an interstitial bound to a vacancy, so part of a binding may be to the vacancy.", "r²SCAN's binding energy is still +0.09 eV in the farthest form, so further shells, and the guests' periodic images, may matter too."]}, "run_times": ["a reference's energy against its size, by r²SCAN in VASP (1 atoms): 62 s on 32 vCPUs (AMD EPYC).", "a reference's energy against its size, by PBEsol in VASP (1 atoms): 46 s on 32 vCPUs (AMD EPYC).", "a reference's energy against its size, by RPBE in VASP (1 atoms): 48 s on 32 vCPUs (AMD EPYC).", "a relaxation by r²SCAN at the quick settings, in VASP, 10 runs (108 to 109 atoms): 2,053 to 39,574 s each on 32 vCPUs (AMD EPYC, Intel Xeon).", "the strained host, for its stiffness, by r²SCAN in VASP, 6 runs (1 atoms): 311 to 1,766 s each on 32 vCPUs (AMD EPYC).", "tests of the perfect cell for a distortion and a moment, by r²SCAN in VASP (108 atoms): 12,443 s on 32 vCPUs (AMD EPYC).", "a single point by r²SCAN at the final settings, and on a denser mesh with its density held, in VASP, 8 runs (108 to 109 atoms): 3,736 to 15,657 s each on 32 vCPUs (AMD EPYC, Intel Xeon).", "a search with the learned potential PET-MAD, 6 runs: 21 to 120 s each on 8 vCPUs (AMD EPYC, Intel Xeon).", "a single point by PBEsol at the final settings, in VASP, 7 runs (108 atoms): 833 to 3,640 s each on 32 vCPUs (AMD EPYC, Intel Xeon).", "a single point by RPBE at the final settings, in VASP, 7 runs (108 atoms): 1,161 to 3,506 s each on 32 vCPUs (AMD EPYC, Intel Xeon)."]}